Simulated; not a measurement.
{"formula": "Sr4MnN4", "space_group": "Pnma", "property": "band gap", "method": {"name": "HSE06, without phonons or spin–orbit coupling", "program": "dft", "known_error": "In our tests on 44 magnetic insulators of 3d metals, HSE06 missed the measured gap, mostly an edge of absorption, by 0.7 eV on average, and was usually too wide."}, "notes": ["Whether the gap is direct is judged in the zone of the magnetic cell, which is twice as large as the crystal's primitive cell and folds its bands.", "The remaining notes are on the crystal's structure and ground state.", "r²SCAN can choose the wrong magnetic order, or give one to a crystal that really has none."], "caution": "The crystal's structure or ground state is in some doubt; see the notes after the results.", "values": {"band_gap_eV": 1.86, "gap_type": "direct", "least_direct_gap_eV": 1.86, "sizes_of_the_largest_moments_within_atomic_spheres_μB": {"Mn": 0.86}}, "structure": {"cell": {"a": 11.647, "b": 5.239, "c": 11.47}, "sites": [["Sr", "4c", 0.0558, 0.25, 0.1118], ["Sr", "4c", 0.2292, 0.25, 0.4763], ["Sr", "4c", 0.3614, 0.25, 0.1627], ["Sr", "4c", 0.4082, 0.25, 0.8196], ["Mn", "4c", 0.1349, 0.25, 0.8524], ["N", "4c", 0.0687, 0.25, 0.335], ["N", "4c", 0.1812, 0.25, 0.7133], ["N", "4c", 0.2328, 0.25, 0.9722], ["N", "4c", 0.4968, 0.25, 0.609]], "relaxed_in": "r²SCAN", "starting_structure": "a calculated one from the Materials Project"}, "ground_state": {"method": "r²SCAN", "program": "dft", "energy_above_hull_meV_per_atom": 46, "band_gap_eV": 0.73, "magnetic_order": "antiferromagnetic"}, "notes_on_the_results": {"notes": ["The remaining notes are on the crystal's structure and ground state.", "Learned potentials relaxed some other structures of this formula and put them higher, and DFT didn't calculate them, so one may still be lower."]}, "run_times": {"this_property": ["HSE06 single point with band energies (72 atoms, 4 k-points, bands at 2 k-points, spin-polarised): 1.8 min on 32 vCPUs (AMD EPYC)."]}}